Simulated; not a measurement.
{"material": "amorphous Lu₀.₉Hf₀.₁O₀.₉₄N₀.₄ on 4H-SiC", "family": "amorphous insulators on GaN and silicon carbide", "design": {"channel": "4H-SiC", "host": "Lu", "guest": "Hf", "share": 0.1, "nitrogen": 0.3}, "what": "one cell of amorphous Lu₀.₉Hf₀.₁O₀.₉₄N₀.₄", "formula": "Hf4Lu39N17O41", "method": "Quenched from the melt with the learned potential PET-MAD, which also gave the vibrations, and relaxed with its cell in r²SCAN (our DFT code). The gap with vibrations is from one snapshot, so its difference from the gap at rest is noisy. A gap is at Γ. It passes over one filled level for every 20 anions, and up to as many empty ones that are spread over fewer than ten atoms. The optical permittivity is from r²SCAN in VASP.", "check_against_measurements": {"summary": "Barriers for holes were compared with 18 photoemission values from three groups, mostly of simple oxides on GaN. A change of insulator within one group's values was 0.63 eV off, against 1.03 eV for predicting no change, but among the metal oxides alone it was hardly better than predicting no change. Barriers for electrons failed the same check (1.6 eV off, no better than no change), and oxynitrides, the interface's own dipole and the other properties are unchecked.", "properties": {"barrier for holes": {"bar": "missed, with an error in a change of 0.63 eV, where 0.5 was allowed and predicting no change gives 1.03", "least_change_taken_as_resolved": "0.65 eV"}}, "failed": {"barrier for electrons": "an error in a change of 1.63 eV, against a bar of 0.50 and 1.60 for predicting no change"}}, "known_limit": "Against 12 measured cases on GaN and SiC, ten of this method's conduction edges were within about 0.8 eV, as often high as low. MgO's was about 3 eV too low, and that of an oxide of Al and Ti 1.5 eV too high. So a change in the barrier for electrons between insulators was no better than predicting none.", "caveats": ["By our own rule, a cell is partly crystallised if its cations' strongest Bragg peak is over half a perfect crystal's. Glassy ones have 0.15 to 0.4 of it, and some lie between.", "The hybrid's gaps of these glasses can miss those of real films by about 2 eV either way. Silica's is 9.9 eV against a measured 8.9 (Afanas'ev and Stesmans, 2000), and MgO's barriers on GaN are 2.3 eV for holes and 0.1 for electrons, against a measured 1.2 and 2.8 (Supardan and colleagues, 2019)."], "quench_ps": 14.1, "partly_crystallised": true, "density_g_cm3": 9.534, "optical_permittivity_zz": 4.418, "gap_ev": {"r2scan": 2.551, "hse06": 3.363, "dielectric_dependent_pbe0": 3.899, "dielectric_dependent_pbe0_with_vibrations": 3.785}, "cations": {"Hf": {"anions_around": 5.25, "median_bond_angstrom": 2.071}, "Lu": {"anions_around": 5.795, "median_bond_angstrom": 2.251}}, "largest_force_left_ev_angstrom": 0.039, "structure_from_learned_potential": {"lattice_angstrom": [[11.356, 0.0, 0.0], [0.0, 11.356, 0.0], [0.0, 0.0, 11.356]], "sites_fractional": [["O", 0.9831, 0.2299, 0.7937], ["Lu", 0.5475, 0.993, 0.2015], ["Lu", 0.4445, 0.2877, 0.0103], ["Lu", 0.2049, 0.4395, 0.0528], ["O", 0.1996, 0.0381, 0.5001], ["O", 0.4128, 0.9481, 0.0889], ["Lu", 0.4735, 0.7808, 0.699], ["Lu", 0.7724, 0.7796, 0.1124], ["Lu", 0.163, 0.1924, 0.8477], ["Lu", 0.5132, 0.7981, 0.9967], ["O", 0.4515, 0.8316, 0.3122], ["N", 0.0958, 0.5514, 0.6664], ["Lu", 0.7446, 0.8367, 0.8332], ["Lu", 0.0835, 0.905, 0.4089], ["O", 0.8445, 0.3712, 0.3116], ["O", 0.6762, 0.4641, 0.7706], ["O", 0.8805, 0.617, 0.1948], ["O", 0.5478, 0.6659, 0.568], ["Lu", 0.293, 0.7174, 0.2398], ["N", 0.1083, 0.0823, 0.0126], ["Lu", 0.9854, 0.6431, 0.7975], ["Hf", 0.809, 0.0285, 0.3247], ["O", 0.5682, 0.1818, 0.1488], ["O", 0.5629, 0.1659, 0.8838], ["N", 0.5249, 0.4474, 0.9624], ["Lu", 0.1449, 0.6265, 0.4935], ["O", 0.2098, 0.8047, 0.5175], ["Lu", 0.507, 0.5398, 0.8054], ["O", 0.1384, 0.5815, 0.93], ["Lu", 0.4437, 0.0337, 0.7801], ["N", 0.6427, 0.425, 0.4696], ["O", 0.7722, 0.2945, 0.9893], ["Lu", 0.7261, 0.5281, 0.3184], ["O", 0.0071, 0.9455, 0.6015], ["Lu", 0.7107, 0.4932, 0.9786], ["N", 0.4876, 0.1632, 0.6435], ["N", 0.7063, 0.1636, 0.362], ["Lu", 0.0216, 0.92, 0.929], ["O", 0.8497, 0.0075, 0.843], ["Lu", 0.7878, 0.2991, 0.4836], ["N", 0.2715, 0.3332, 0.9101], ["Lu", 0.0261, 0.6668, 0.0698], ["Lu", 0.5196, 0.2506, 0.3316], ["O", 0.8641, 0.4371, 0.5978], ["Lu", 0.2553, 0.4037, 0.3186], ["O", 0.8358, 0.1, 0.1476], ["Hf", 0.0371, 0.3944, 0.5961], ["O", 0.7352, 0.1789, 0.6399], ["O", 0.1237, 0.8219, 0.7922], ["Hf", 0.2014, 0.9244, 0.6562], ["O", 0.1678, 0.2255, 0.277], ["N", 0.1451, 0.8168, 0.0539], ["Lu", 0.2323, 0.9711, 0.1122], ["N", 0.4285, 0.4203, 0.6724], ["O", 0.3776, 0.6756, 0.0737], ["N", 0.3858, 0.9232, 0.6165], ["O", 0.8915, 0.5195, 0.9035], ["N", 0.0872, 0.4345, 0.429], ["N", 0.366, 0.3896, 0.1616], ["Lu", 0.495, 0.532, 0.1373], ["N", 0.6641, 0.9152, 0.0115], ["N", 0.8979, 0.7732, 0.9611], ["O", 0.3469, 0.6375, 0.7749], ["O", 0.3969, 0.8595, 0.8622], ["O", 0.6428, 0.6577, 0.0719], ["Lu", 0.354, 0.9457, 0.4309], ["Lu", 0.7466, 0.2686, 0.1814], ["Lu", 0.4685, 0.5082, 0.484], ["Lu", 0.9384, 0.347, 0.9317], ["N", 0.1858, 0.298, 0.6521], ["Lu", 0.247, 0.4686, 0.7642], ["Lu", 0.7244, 0.0906, 0.967], ["O", 0.5951, 0.7103, 0.8377], ["Lu", 0.6141, 0.0513, 0.557], ["O", 0.762, 0.6705, 0.4497], ["Lu", 0.9057, 0.1021, 0.6801], ["O", 0.6594, 0.4329, 0.1683], ["O", 0.8335, 0.7121, 0.6987], ["Lu", 0.5999, 0.7616, 0.402], ["Lu", 0.1122, 0.1889, 0.4461], ["O", 0.4823, 0.07, 0.3729], ["Lu", 0.9931, 0.4715, 0.2598], ["N", 0.0286, 0.3599, 0.1006], ["O", 0.5523, 0.6059, 0.3156], ["O", 0.222, 0.8958, 0.2864], ["O", 0.1501, 0.5758, 0.1971], ["O", 0.9885, 0.0572, 0.3367], ["O", 0.707, 0.8874, 0.2653], ["Lu", 0.2558, 0.7384, 0.9122], ["O", 0.3054, 0.5882, 0.3889], ["O", 0.6134, 0.9301, 0.7113], ["O", 0.7697, 0.9441, 0.4854], ["Lu", 0.6043, 0.2838, 0.7374], ["Lu", 0.8729, 0.7975, 0.5391], ["Hf", 0.3576, 0.2763, 0.5988], ["N", 0.3814, 0.3317, 0.4325], ["O", 0.9569, 0.2209, 0.5388], ["Lu", 0.0328, 0.1742, 0.1588], ["O", 0.251, 0.0529, 0.7701], ["O", 0.0048, 0.7371, 0.4244], ["Lu", 0.7261, 0.5556, 0.6108]]}, "structure_after_r2scan": {"lattice_angstrom": [[11.605, -0.161, -0.034], [-0.161, 11.149, 0.177], [-0.034, 0.177, 11.355]], "sites_fractional": [["O", 0.9862, 0.2222, 0.7989], ["Lu", 0.554, 0.992, 0.2162], ["Lu", 0.4479, 0.2826, 0.9937], ["Lu", 0.2065, 0.4281, 0.0453], ["O", 0.2087, 0.0594, 0.5002], ["O", 0.4265, 0.8718, 0.1457], ["Lu", 0.479, 0.7778, 0.705], ["Lu", 0.7798, 0.7814, 0.1194], ["Lu", 0.1646, 0.1955, 0.8513], ["Lu", 0.523, 0.7816, 0.0076], ["O", 0.5303, 0.9281, 0.4106], ["N", 0.0969, 0.563, 0.6581], ["Lu", 0.7496, 0.8422, 0.8367], ["Lu", 0.0898, 0.9171, 0.4042], ["O", 0.8335, 0.368, 0.3073], ["O", 0.6713, 0.4599, 0.773], ["O", 0.8813, 0.5962, 0.1899], ["O", 0.5553, 0.6647, 0.5773], ["Lu", 0.2702, 0.713, 0.2048], ["N", 0.1351, 0.079, 0.0299], ["Lu", 0.0033, 0.6575, 0.7885], ["Hf", 0.8114, 0.029, 0.3235], ["O", 0.5722, 0.1631, 0.1159], ["O", 0.5549, 0.1721, 0.8631], ["N", 0.5356, 0.4468, 0.9767], ["Lu", 0.143, 0.6391, 0.4814], ["O", 0.2006, 0.818, 0.5221], ["Lu", 0.5022, 0.5248, 0.8087], ["O", 0.1435, 0.5748, 0.9171], ["Lu", 0.4418, 0.0315, 0.7705], ["N", 0.6523, 0.4328, 0.4936], ["O", 0.7631, 0.3151, 0.9951], ["Lu", 0.7233, 0.528, 0.3199], ["O", 0.0118, 0.9517, 0.6035], ["Lu", 0.7124, 0.5192, 0.956], ["N", 0.4825, 0.151, 0.6127], ["N", 0.6905, 0.1454, 0.3553], ["Lu", 0.0519, 0.9118, 0.9568], ["O", 0.8211, 0.0225, 0.8372], ["Lu", 0.7817, 0.2966, 0.482], ["N", 0.2824, 0.337, 0.9015], ["Lu", 0.0117, 0.6369, 0.0559], ["Lu", 0.4674, 0.2583, 0.2878], ["O", 0.8645, 0.4286, 0.6135], ["Lu", 0.2489, 0.4266, 0.3213], ["O", 0.8354, 0.106, 0.147], ["Hf", 0.0339, 0.4019, 0.5943], ["O", 0.7332, 0.1767, 0.6319], ["O", 0.1287, 0.8245, 0.8025], ["Hf", 0.1968, 0.9319, 0.661], ["O", 0.1242, 0.276, 0.2726], ["N", 0.1637, 0.8044, 0.0649], ["Lu", 0.2723, 0.9832, 0.1377], ["N", 0.4302, 0.4068, 0.6687], ["O", 0.3713, 0.6474, 0.062], ["N", 0.3697, 0.9095, 0.6326], ["O", 0.9015, 0.5381, 0.9049], ["N", 0.081, 0.4471, 0.429], ["N", 0.362, 0.3698, 0.1642], ["Lu", 0.4937, 0.5211, 0.145], ["N", 0.6665, 0.9082, 0.0148], ["N", 0.9061, 0.7827, 0.9737], ["O", 0.3548, 0.6335, 0.7763], ["O", 0.4129, 0.8588, 0.8779], ["O", 0.653, 0.6431, 0.0943], ["Lu", 0.3518, 0.9526, 0.4413], ["Lu", 0.7275, 0.2662, 0.1822], ["Lu", 0.4808, 0.5052, 0.4868], ["Lu", 0.9223, 0.3516, 0.9161], ["N", 0.1807, 0.3045, 0.6487], ["Lu", 0.2472, 0.4695, 0.7528], ["Lu", 0.7056, 0.096, 0.9662], ["O", 0.6081, 0.691, 0.8512], ["Lu", 0.622, 0.0403, 0.5466], ["O", 0.772, 0.6713, 0.4539], ["Lu", 0.9013, 0.1016, 0.6812], ["O", 0.6074, 0.3949, 0.2345], ["O", 0.8435, 0.7211, 0.7052], ["Lu", 0.6184, 0.7637, 0.4177], ["Lu", 0.101, 0.2009, 0.4424], ["O", 0.3916, 0.0786, 0.2697], ["Lu", 0.9945, 0.4417, 0.2529], ["N", 0.0251, 0.3547, 0.0691], ["O", 0.554, 0.6185, 0.3238], ["O", 0.2325, 0.8861, 0.2965], ["O", 0.1469, 0.5573, 0.1863], ["O", 0.9914, 0.0667, 0.3328], ["O", 0.7192, 0.8832, 0.2683], ["Lu", 0.2658, 0.7313, 0.9132], ["O", 0.299, 0.6063, 0.3774], ["O", 0.6128, 0.9214, 0.7079], ["O", 0.7858, 0.9482, 0.4911], ["Lu", 0.5976, 0.2848, 0.7036], ["Lu", 0.8852, 0.8025, 0.5406], ["Hf", 0.3478, 0.2669, 0.59], ["N", 0.3738, 0.3384, 0.4284], ["O", 0.9512, 0.2246, 0.5343], ["Lu", 0.0262, 0.1716, 0.1477], ["O", 0.2568, 0.0626, 0.772], ["O", 0.0057, 0.7511, 0.414], ["Lu", 0.7364, 0.5558, 0.6193]]}, "run_times": ["r²SCAN and HSE06 on the channel's crystal in our DFT code (8 atoms): 8 s on 16 vCPUs (Intel Xeon).", "melt, quench and vibrations of the glass with PET-MAD, 6 runs (101 atoms): 1,568 to 1,692 s each on 4 vCPUs (AMD EPYC).", "r²SCAN relaxation of the glass in our DFT code, 6 runs (101 atoms): 495 to 1,159 s each on 16 vCPUs (AMD EPYC, Intel Xeon).", "levels of the glass in our DFT code, once with HSE06 and twice with dielectric-dependent PBE0, 6 runs (101 atoms): 667 to 1,086 s each on 16 vCPUs (AMD EPYC, Intel Xeon).", "melt and quench of the insulator on the channel with PET-MAD, 10 runs (277 atoms): 819 to 1,585 s each on 16 vCPUs (AMD EPYC, Intel Xeon).", "r²SCAN relaxation of the stack in our DFT code, 10 runs (373 atoms): 244 to 989 s each on 16 vCPUs (AMD EPYC, Intel Xeon)."]}